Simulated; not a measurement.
{"formula": "MgRuB", "space_group": "Fddd", "property": "Bader charges", "method": {"name": "r²SCAN, with Bader's analysis of the density", "program": "our DFT code", "known_error": "In our tests on over 100 crystals, our DFT code's and VASP's mean charges of an element differed by 0.01 e in the median, and by about 0.3 e at most, in perchlorates, where our DFT code's match a calculation with all the electrons."}, "notes": ["A Bader charge is not an oxidation state: in a salt it's usually smaller, and in an alloy it also counts how the atoms share the space.", "Our own script averages the atoms' charges, and gives any maximum of the density on a bond between two like atoms of a non-metal or metalloid to those atoms.", "Electrons between the atoms, as in an electride, count as an atom's unless the density has a maximum there."], "structure": {"origin_choice": 2, "cell": {"a": 6.508, "b": 9.332, "c": 10.305}, "sites": [["Mg", "16c", 0, 0, 0], ["Ru", "16g", 0.125, 0.125, 0.4882], ["B", "16f", 0.125, 0.4532, 0.125]], "relaxed_in": "r²SCAN", "starting_structure": "a calculated one, made by putting other elements into a structure from the Materials Project or the Crystallography Open Database and relaxing it with the learned potential PET-OMat"}, "values": {"mean_charges_e": {"Mg": 1.56, "Ru": -0.92, "B": -0.64}, "mean_basin_volumes_Å3": {"Mg": 6.1, "Ru": 21.4, "B": 11.6}}, "ground_state": {"method": "r²SCAN", "program": "our DFT code", "energy_above_hull_meV_per_atom": 23, "magnetic_order": "none"}, "run_times": {"this_property": ["Our DFT code, r²SCAN single point with Bader charges (12 atoms, 576 k-points): 36 s on 4 vCPUs (AMD EPYC)."]}}